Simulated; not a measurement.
{"material": "amorphous Bi₆₁Ta₃₉ oxide", "family": "optical oxide films and glasses", "design": {"base": "Bi", "second": "Ta", "second_percent": 39, "third": null, "third_percent": 0, "fourth": null, "fourth_percent": 0}, "nominal_atomic_percent": {"Bi": 21.11, "O": 65.4, "Ta": 13.49}, "method": "One cell of this glass, which learned potentials quenched from the melt and DFT then relaxed. One cell's values scatter about the glass's. Springs kept the hot anions from pairing. So fast a quench leaves more disorder than a real glass has, and the composition may really crystallise or unmix. VASP then calculated the cells in r²SCAN+rVV10 at one k-point, without spin. A learned potential proposes how the ions follow a strain or a field, and directions in which it slides are pinned. That can leave one cell's modulus a fifth too high. The moduli are Voigt's averages, an upper bound. Neighbours are counted within 1.32 times the cation's usual distance to its three nearest anions, and their means are over the cations. The mean bond length averages each kind of bond's median. The formation energy is from the elements' crystals and molecules, with no correction. The electrons' responses are plain r²SCAN's. The spectrum is of independent electrons on a finer mesh, with the empty bands raised by HSE06's shift. Tauc's line is fitted where α is 30,000 to 200,000 per cm, and no gap is given where it ends well below the cells' lowest transitions. The index is at 633 nm, from ε∞ in a finite field, with that spectrum's dispersion.", "check_against_measurements": {"summary": "Against measurements on dense films and bulk glasses of oxides and oxynitrides, this method's mean error, and its root-mean-square error in a change, were: density 1% low and 5% (45 cases); Young's modulus 18% low and 21% (29 cases); index 1% high and 3% (34 cases); dielectric constant κ 3% low and 37% (76 cases); Tauc gap 13% low and 23% (31 cases, and 1 with no value). Over amorphous materials of all sorts, they were 1% high and 2% for 50 bond lengths, and 1% high and 13% for 53 coordination numbers. No formation energy or thermal conductivity was compared.", "properties": {"density": {"bar": "met", "least_change_taken_as_resolved": "12%"}, "Young's modulus": {"bar": "missed, with an error in a change of 21% (23% among films), against a bar of 11% and 64% for predicting no change", "least_change_taken_as_resolved": "26%"}, "refractive index": {"bar": "missed, with an error in a change of 4.1% among films, against a bar of 3.5% and 19% for predicting no change", "least_change_taken_as_resolved": "7%"}, "dielectric constant κ": {"bar": "missed, with an error in a change of 37% (45% among films), against a bar of 15% and 90% for predicting no change", "least_change_taken_as_resolved": "57%"}, "Tauc gap": {"bar": "missed, with an error in a change of 23%, against a bar of 9% and 39% for predicting no change", "least_change_taken_as_resolved": "26%"}, "mean bond length": {"bar": "missed, with an error in a change of 2.7% among films, against a bar of 2% and 22% for predicting no change", "least_change_taken_as_resolved": "4%"}, "mean coordination number": {"bar": "missed, with an error in a change of 13% (15% among films), against a bar of 10% and 69% for predicting no change", "least_change_taken_as_resolved": "17%"}}}, "atoms_in_the_cell": {"Bi": 21, "O": 64, "Ta": 13}, "density_g_per_cm3": 8.556, "youngs_modulus_gpa": 68.76, "mean_coordination": 5.765, "mean_bond_length_angstrom": 2.19, "formation_energy_ev_per_atom": -2.159, "bulk_modulus_gpa": 60.32, "shear_modulus_gpa": 26.244, "hse06_gap_between_levels_at_gamma_ev": 3.748, "failures": ["It gave no response to a field. The electrons didn't reach self-consistency."], "structure_from_the_learned_potential": {"cubic_cell_side_angstrom": 11.619, "positions_angstrom": {"Bi": [[11.435, 2.913, 10.05], [8.979, 7.951, 2.601], [2.182, 2.584, 7.006], [5.325, 7.1, 0.327], [8.75, 1.71, 2.06], [5.907, 4.949, 8.259], [4.816, 8.802, 8.599], [2.23, 10.074, 6.082], [10.987, 11.242, 0.011], [6.034, 1.511, 10.376], [0.673, 5.015, 4.767], [8.214, 10.577, 9.197], [2.36, 8.582, 11.366], [3.252, 7.09, 3.158], [2.51, 4.692, 10.208], [8.313, 4.791, 11.036], [6.243, 8.955, 5.21], [0.105, 7.649, 8.028], [2.198, 1.953, 1.466], [11.055, 0.188, 7.511], [0.081, 6.224, 0.814]], "O": [[7.564, 6.44, 9.816], [10.47, 5.966, 4.22], [1.52, 5.912, 3.071], [9.576, 6.064, 0.545], [5.073, 5.774, 2.446], [4.23, 9.333, 1.187], [10.358, 2.497, 3.23], [7.327, 8.659, 7.786], [8.258, 2.47, 6.406], [6.67, 9.156, 11.011], [7.347, 3.328, 1.533], [3.115, 0.251, 2.376], [5.124, 7.008, 7.231], [6.176, 11.451, 1.834], [7.472, 3.436, 8.876], [2.545, 2.545, 10.536], [7.642, 1.686, 4.074], [3.307, 0.812, 6.248], [0.904, 7.146, 10.644], [1.506, 2.439, 3.444], [1.093, 4.095, 8.764], [9.964, 0.485, 4.95], [4.143, 7.397, 10.177], [8.183, 7.393, 4.563], [4.267, 1.805, 8.563], [10.294, 1.595, 0.341], [3.099, 6.911, 0.882], [1.552, 11.59, 10.972], [7.901, 5.604, 7.297], [7.823, 4.587, 4.75], [9.89, 4.45, 9.462], [0.1, 0.079, 2.493], [10.355, 11.32, 9.529], [7.543, 10.521, 4.877], [9.788, 8.245, 9.223], [5.639, 3.9, 6.473], [10.484, 9.189, 3.541], [5.143, 10.197, 6.685], [5.533, 3.338, 3.658], [4.34, 0.436, 11.056], [2.867, 8.182, 7.603], [0.398, 9.582, 7.206], [9.81, 7.173, 6.868], [3.416, 4.987, 7.96], [0.398, 2.067, 5.867], [4.033, 3.077, 1.365], [1.07, 9.119, 1.585], [6.132, 1.198, 6.048], [10.108, 4.542, 6.461], [6.311, 0.165, 8.759], [1.769, 8.852, 4.292], [0.882, 11.225, 4.747], [3.498, 10.932, 8.611], [4.65, 9.891, 4.015], [0.74, 4.404, 11.599], [9.139, 9.911, 0.936], [10.243, 2.18, 8.21], [3.584, 5.94, 5.058], [5.796, 4.931, 0.03], [7.064, 8.887, 2.274], [1.4, 1.205, 8.419], [8.745, 11.476, 7.301], [1.275, 6.395, 6.389], [7.576, 0.164, 11.207]], "Ta": [[8.447, 7.314, 8.351], [4.874, 0.426, 7.253], [8.219, 0.51, 5.548], [9.085, 3.565, 7.771], [2.86, 0.704, 9.849], [0.039, 1.397, 4.093], [7.303, 10.173, 0.772], [9.039, 5.902, 5.451], [5.534, 4.063, 1.818], [3.26, 6.426, 6.805], [6.655, 3.117, 5.114], [0.527, 9.894, 3.216], [4.54, 10.703, 2.356]]}}, "structure_relaxed_by_dft": {"cubic_cell_side_angstrom": 11.465, "positions_angstrom": {"Bi": [[0.025, 2.792, 10.128], [8.853, 7.86, 2.618], [2.2, 2.709, 7.048], [5.98, 7.002, 0.267], [8.743, 1.772, 2.299], [5.79, 4.906, 8.242], [5.291, 8.539, 8.316], [2.412, 9.928, 6.108], [11.176, 10.972, 0.301], [5.928, 1.534, 10.356], [0.133, 4.569, 4.524], [8.255, 10.446, 9.259], [2.694, 8.392, 10.579], [3.055, 7.125, 2.876], [2.514, 5.015, 9.981], [8.202, 4.69, 11.091], [5.928, 8.983, 4.469], [0.313, 7.478, 7.707], [2.004, 2.47, 1.437], [11.001, 0.22, 7.563], [0.304, 6.367, 1.014]], "O": [[7.383, 6.361, 9.848], [9.962, 5.986, 3.904], [1.312, 5.779, 2.82], [8.04, 6.356, 1.047], [4.723, 5.639, 2.001], [3.892, 9.184, 0.915], [10.357, 2.653, 3.362], [7.439, 8.401, 8.097], [8.036, 2.559, 6.338], [6.765, 9.122, 10.966], [7.441, 3.334, 1.58], [2.586, 0.418, 1.817], [5.197, 6.782, 7.083], [5.943, 0.009, 1.709], [7.568, 3.383, 9.022], [2.176, 2.185, 10.618], [7.511, 1.676, 3.991], [3.321, 0.784, 6.291], [1.368, 6.814, 9.545], [1.53, 2.35, 3.653], [1.185, 3.928, 8.676], [9.801, 0.611, 5.012], [4.372, 7.113, 10.023], [7.691, 7.358, 4.427], [4.232, 1.705, 8.673], [11.463, 1.604, 0.673], [2.299, 6.842, 0.557], [1.633, 10.799, 10.662], [7.683, 5.459, 7.15], [7.467, 4.577, 4.621], [9.63, 5.169, 8.837], [11.28, 11.376, 2.741], [10.332, 11.396, 9.663], [7.435, 10.419, 4.712], [10.066, 7.955, 9.156], [5.37, 3.785, 6.433], [10.224, 8.935, 4.137], [5.161, 10.003, 6.549], [5.312, 3.241, 3.552], [4.274, 0.241, 11.07], [2.709, 7.825, 7.156], [0.687, 9.606, 7.469], [9.476, 7.158, 6.645], [3.467, 4.931, 7.864], [0.379, 2.106, 5.969], [4.345, 2.806, 0.97], [0.476, 8.784, 1.794], [6.072, 1.132, 6.007], [9.915, 4.535, 6.102], [6.278, 0.077, 8.777], [1.737, 8.569, 4.348], [0.897, 11.023, 4.911], [3.521, 10.664, 8.499], [4.266, 10.179, 3.494], [0.75, 4.496, 11.445], [9.01, 10.017, 1.348], [10.168, 2.341, 8.143], [3.901, 6.284, 4.676], [6.068, 4.708, 11.376], [6.76, 8.852, 2.303], [1.413, 1.139, 8.408], [8.59, 11.319, 7.298], [1.523, 5.519, 6.025], [7.643, 0.281, 11.133]], "Ta": [[8.682, 6.93, 8.428], [4.852, 0.34, 7.274], [8.043, 0.484, 5.594], [8.982, 3.65, 7.671], [2.8, 0.492, 9.785], [0.112, 1.272, 4.216], [7.222, 10.24, 0.915], [8.659, 5.954, 5.32], [5.517, 3.943, 1.756], [3.273, 6.203, 6.434], [6.436, 3.085, 5.079], [0.307, 9.595, 3.498], [4.119, 10.839, 1.745]]}}, "run_times": ["melt and quench on the learned potential PET-MAD-S 1.6, 6 runs (98 to 104 atoms): 3,955 to 10,203 s each on 4 vCPUs (AMD EPYC, Intel Xeon).", "r²SCAN+rVV10 relaxation in VASP, 6 runs (98 to 104 atoms): 456 to 6,449 s each on 16 vCPUs (AMD EPYC, Intel Xeon).", "r²SCAN response to a field in VASP, 3 runs (98 to 99 atoms): 2,312 to 3,804 s each on 16 vCPUs (AMD EPYC, Intel Xeon).", "r²SCAN response to a field in VASP (again, by damped steps, as the Born charges had missed their sum rule), with no result, 2 runs: 3,888 to 4,682 s each on 16 vCPUs (AMD EPYC).", "r²SCAN+rVV10 elastic constants in VASP, 5 runs (98 to 104 atoms): 596 to 2,002 s each on 16 vCPUs (AMD EPYC, Intel Xeon).", "HSE06 levels in VASP, 4 runs (98 to 99 atoms): 241 to 803 s each on 16 vCPUs (AMD EPYC, Intel Xeon).", "r²SCAN optical spectrum in VASP, 4 runs (98 to 99 atoms): 518 to 927 s each on 16 vCPUs (AMD EPYC, Intel Xeon).", "r²SCAN response to a field in VASP (again, by damped steps, as the Born charges had missed their sum rule) (98 atoms): 1,764 s on 16 vCPUs (Intel Xeon).", "r²SCAN+rVV10 elastic constants in VASP, with no result: 1,018 s on 16 vCPUs (Intel Xeon).", "r²SCAN+rVV10 force constants in VASP (99 atoms): 659 s on 16 vCPUs (AMD EPYC).", "r²SCAN response to a field in VASP, with no result: 7,676 s on 16 vCPUs (AMD EPYC)."]}